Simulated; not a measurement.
{"material": "amorphous Al₄₇Si₂₁Hf₁₉Ti₁₃ oxide", "nominal_atomic_percent": {"Al": 17.0, "Hf": 6.87, "O": 63.83, "Si": 7.59, "Ti": 4.7}, "how_its_cells_were_made": "The learned potential PET-MAD-S 1.6 cooled 6 melts of about 100 atoms (starting temperature 3200 to 3900 K) at 70 to 87 K/ps, with its pressure corrected to DFT's, to 45% of their starting temperature, and then to 300 K in a few ps. VASP, in r²SCAN+rVV10 without spin, then relaxed each glass's atoms and volume at 0 K. Springs kept the hot anions from pairing. So fast a quench leaves more disorder than a real glass has, and the composition may really crystallise or unmix.", "cells": 6, "density": {"method": "The volume that VASP's r²SCAN+rVV10 gave after the learned potential's quench.", "known_error": "It was 4% from the measured density (root mean square) in 45 oxide glasses and dense films.", "g_per_cm3": 4.41}, "thermal_conductivity": {"method": "Calculated by the harmonic theory of Allen and Feldman, in r²SCAN+rVV10 without spin, by our plane-wave PAW DFT code. That relaxed each cell's atoms again at its volume, to 0.003 eV/Å, and found its force constants by perturbation theory, at 500 eV and Γ. They were interpolated to 4×4×4 wavevectors, with the long-ranged forces of the Born charges. A mode's diffusivity sums its couplings to the others by the heat flux, and we gave that sum's delta function a Gaussian's standard deviation of 1.4 to 1.5 meV, which is four spacings of the lower half of the modes. The modes have Bose–Einstein statistics, and the structure is frozen at every temperature. Anharmonicity, the long free paths of sound waves, any electrons' heat and a film's interfaces are left out.", "known_error": "It usually reads low, and it failed its check on films. For about 55 bulk oxide glasses at room temperature, it gave a median 0.8 of the measured value, and 0.65 to 1.1 for eight in ten. About a quarter of those were measured as diffusivities, which we multiplied by our own heat capacities. For 19 oxide and nitride films the median was 0.8 too, but that range was 0.5 to 1.6, and it predicted the changes between one laboratory's films no better than assuming none. In–Zn and In–Ga–Zn oxides read 0.45 to 0.75, and no oxide of Hf or Zr could be checked. Other temperatures are nearly unchecked, and the cold values can be much lower still, as Si₃N₄'s was at 100 K.", "numerical_tests": "In tests on three to fourteen oxide cells each, other k-points, a higher cutoff or HSE06 moved the value at 300 K by under 2%. Twice the atoms moved Al₂O₃'s by 2%, and SiO₂'s by −1 ± 8%. VASP's force constants, with our own sum, agreed within 3% in two cells.", "at_300_k_w_per_m_k": 0.935, "its_standard_error_over_the_cells": 0.01, "by_cell_at_300_k_w_per_m_k": {"1": 0.917, "2": 0.962, "3": 0.929, "4": 0.936, "5": 0.897, "6": 0.967}, "thermal_diffusivity_at_300_k_mm2_per_s": 0.403, "by_temperature_w_per_m_k": {"100 K": 0.395, "150 K": 0.591, "200 K": 0.741, "250 K": 0.852, "300 K": 0.935, "400 K": 1.04, "500 K": 1.11, "600 K": 1.15}}, "minimum_thermal_conductivity": {"method": "Cahill and Pohl's formula, for comparison, with the speeds of sound from Voigt's averages of VASP's r²SCAN+rVV10 elastic constants. For those a learned potential proposed how the ions follow a strain.", "known_error": "For about 75 oxides and nitrides, the value at 300 K was a median 1.0 times the measured one, and 0.7 to 1.6 for eight in ten. Such cells' Young's moduli average about a fifth under the measured ones, so the speeds are probably a tenth low.", "longitudinal_and_transverse_speeds_km_per_s": [6.11, 3.31], "at_300_k_w_per_m_k": 1.2, "at_high_temperature_w_per_m_k": 1.4}, "thermodynamics": {"method": "Our harmonic sums over the same r²SCAN+rVV10 modes of our DFT code, at constant volume.", "known_error": "They weren't checked against measurements. They leave out anharmonicity, expansion, the glass transition and the configurational entropy.", "heat_capacity_j_per_g_k": {"100 K": 0.179, "150 K": 0.292, "200 K": 0.387, "250 K": 0.465, "300 K": 0.526, "400 K": 0.612, "500 K": 0.664, "600 K": 0.698}, "vibrational_entropy_at_300_k_j_per_k_and_mole_of_atoms": 15.3, "zero_point_energy_mev_per_atom": 87.4}, "vibrations": {"method": "Our sums over the same harmonic r²SCAN+rVV10 modes and Allen–Feldman diffusivities of our DFT code, with the cells pooled. A participation ratio is 1 where all atoms share a mode's energy equally.", "known_error": "They weren't checked against measurements. In four cells of various glasses, VASP's wavenumbers agreed within about 5 cm⁻¹ (root mean square). So small a cell describes the lowest band poorly, and overstates a localised mode's participation ratio.", "columns": ["per cent of the modes", "their mean diffusivity in mm²/s", "per cent of the conductivity at 300 K", "their mean participation ratio at Γ", "per cent of the infrared intensity at Γ, by the Born charges of every cell"], "by_wavenumber_per_cm": {"0 to 100": [5.1, 0.703, 13.2, 0.16, 0.4], "100 to 200": [13.1, 0.474, 22.3, 0.35, 2.5], "200 to 300": [14.3, 0.445, 21.1, 0.45, 4.8], "300 to 400": [13.9, 0.393, 16.2, 0.45, 10.3], "400 to 500": [12.4, 0.345, 11.0, 0.41, 15.0], "500 to 600": [10.9, 0.302, 7.2, 0.36, 15.1], "600 to 700": [8.7, 0.28, 4.3, 0.31, 14.4], "700 to 800": [7.2, 0.242, 2.5, 0.22, 10.8], "800 to 900": [5.4, 0.199, 1.2, 0.15, 9.4], "900 to 1000": [4.9, 0.179, 0.7, 0.12, 8.5], "1000 to 1100": [2.7, 0.153, 0.3, 0.07, 5.2], "1100 to 1200": [1.2, 0.086, 0.0, 0.04, 3.2], "1200 to 1300": [0.1, 0.038, 0.0, 0.02, 0.4]}}, "dielectric_response": {"method": "Perturbation theory in r²SCAN+rVV10 by our DFT code, on a shifted 2×2×2 mesh, with the ions' part from the harmonic modes at Γ. One soft mode can dominate that part in a cell, so these are medians over every cell.", "known_error": "These weren't themselves checked against measurements. In 356 oxide cells both constants were a median 2% above those of a method in VASP, whose static constant erred by about 25% against measured oxides. That one was 1.6 to 1.8 times too high for five of nine films with much La or Zr, and only 0.4 to 0.6 of the four highest measured constants, those of Nb₂O₅, SrTa₂O₆, LaLuO₃ and a bismuth borate.", "electronic_dielectric_constant": 3.24, "static_dielectric_constant": 10.2, "mean_born_charges_e": {"Al": 2.92, "Hf": 4.66, "O": -1.99, "Si": 3.38, "Ti": 4.23}}, "run_times": ["r²SCAN+rVV10 relaxation, perturbation theory with a field and Allen–Feldman sums in our DFT code, 6 runs (97 to 102 atoms): 426 to 503 s each on 16 vCPUs (AMD EPYC)."]}